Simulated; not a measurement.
{"formula": "Pd2InSn2", "space_group": "Pmmn", "property": "orbital make-up of the electronic states", "method": {"name": "r²SCAN, with Löwdin's projections of the states", "program": "our DFT code", "known_error": "In our tests on 61 crystals, our DFT code and VASP agreed within 0.05 eV on a centre and 1 point on a share nine times in ten, but another choice of orbitals often changes a share by 10 to 60% of itself, and typically moves a centre by 0.1 eV, or by 0.3 for an early metal's d and 0.7 for a metal's p."}, "notes": ["Our DFT code projects the states on free atoms' orbitals, made orthogonal by Löwdin's method, and our own script averages over energy, so counts and shares are approximate.", "A shell's centre is the mean energy of the middle 80% of its filled states, over all its element's atoms, and its marks are the means around their 10% and 90% points. Its count includes its share of the bonds, so a formally empty shell has one too.", "Energies are from the Fermi level, and states are counted down to −12 eV, or −17 for In 5s, In 5p, Sn 5s and Sn 5p. A shell may have gaps between its marks, so its centre is a mean and needn't be a level. Weight in a distant band can pull a mark far out, and the centre too.", "Densities of states are of both spins, and are converged to about 5%, except beside narrow peaks and in dips. Those at the Fermi level are averaged over about 0.1 eV, so beside a steep edge they take in its tail.", "The rest of the states lies in shells that aren't named, such as most elements' outer s, or in no orbital, as between the atoms. Most metals' empty p shells aren't projected on, so their neighbours' counts and shares take in part of that weight.", "These states are calculated without spin–orbit coupling, which would split In 5p and Sn 5p."], "structure": {"origin_choice": 2, "cell": {"a": 4.614, "b": 4.656, "c": 9.604}, "sites": [["Pd", "2a", 0.25, 0.25, 0.0029], ["Pd", "2a", 0.25, 0.25, 0.6623], ["In", "2b", 0.25, 0.75, 0.8262], ["Sn", "2b", 0.25, 0.75, 0.17], ["Sn", "2b", 0.25, 0.75, 0.5029]], "relaxed_in": "r²SCAN", "starting_structure": "a calculated one from the Alexandria database"}, "values": {"filled_shells": {"Pd 4d": {"electrons_per_atom": 9.4, "centre_eV": -3.72, "lower_mark_eV": -5.3, "upper_mark_eV": -2.2}, "In 5s": {"electrons_per_atom": 1.1, "centre_eV": -6.27, "lower_mark_eV": -9.2, "upper_mark_eV": -1.4}, "In 5p": {"electrons_per_atom": 2.0, "centre_eV": -4.14, "lower_mark_eV": -9.0, "upper_mark_eV": -0.9}, "Sn 5s": {"electrons_per_atom": 1.4, "centre_eV": -7.65, "lower_mark_eV": -10.1, "upper_mark_eV": -1.7}, "Sn 5p": {"electrons_per_atom": 2.5, "centre_eV": -3.75, "lower_mark_eV": -7.5, "upper_mark_eV": -0.8}}, "states_at_the_fermi_level_per_eV_per_atom": 0.31, "mean_states_per_eV_per_atom_in_ranges_from_the_fermi_level": {"−1.5 to 0 eV": 0.36, "−0.3 to 0 eV": 0.3, "0 to 0.3 eV": 0.35, "0 to 1.5 eV": 0.37}, "shares_at_the_fermi_level_percent": {"Sn 5p": 35, "Pd 4d": 23, "Sn 5s": 14, "In 5p": 13, "In 5s": 9, "the rest": 6}, "states_at_the_fermi_level_per_eV_per_atom_of_its_element": {"Pd 4d": 0.18, "In 5s": 0.13, "In 5p": 0.2, "Sn 5s": 0.11, "Sn 5p": 0.27}}, "ground_state": {"method": "r²SCAN", "program": "our DFT code", "energy_above_hull_meV_per_atom": 62, "magnetic_order": "none"}, "notes_on_the_results": {"notes": ["Within 1.5 eV of the Fermi level the density of states, per eV and atom and averaged over about 0.1 eV, is highest (0.63) at the lower end of that range. Within 1.5 eV of the Fermi level it is lowest (0.27) at −0.45 eV."]}, "run_times": {"this_property": ["Our DFT code, r²SCAN single point with density of states (10 atoms, 256 k-points, 1,372-point k-mesh for the density of states): 32 s on 16 vCPUs (AMD EPYC)."]}}